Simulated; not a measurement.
{"reaction": "Y(nacnac)3 → Y(nacnac)2 + nacnac", "what": "Loss of nacnac from tris(N,N'-dimethyl-2,4-pentanediiminato)yttrium as a radical, in the gas", "ligands": {"nacnac": "N,N'-dimethyl-2,4-pentanediiminato"}, "about": "Each species is calculated as one uncharged molecule in vacuum, in its lowest form found, whatever its form in a real solid, liquid or vapour. Molecules are chosen to fill series, and some have never been made.", "series": ["Loss of nacnac from M(nacnac)3 as a radical, in the gas", "Loss of X from YX3 as a radical, in the gas"], "method": {"program": "The DFT code, in Gaussian basis sets, with all electrons and scalar relativity (X2C).", "structures": "Shapes, conformers and spins were searched with the learned potential OrbMol-v2. The lowest few of each spin were then relaxed in PBE0-D3(BJ), which also gave the harmonic vibrations. That used x2c-TZVPPall on C and H, and the energies' basis on other atoms.", "energies": "Single points on those structures, each with a search for lower electronic states, in x2c-TZVPPall (quadruple zeta from K on) with added diffuse functions, and with no counterpoise correction. Open shells are unrestricted, and so is a singlet where that lowers it. Each species has the spin that is lowest in ωB97M-V, which is the main method. ωB97M(2) is a double hybrid. Its second-order term can fail badly for a partly filled d shell, above all in the first row.", "thermal_terms": "An ideal gas at 1 bar, of rigid rotors with PBE0-D3(BJ)'s unscaled harmonic vibrations. The entropy of modes under about 100 cm⁻¹ is damped by Grimme's formula. Only one conformer counts, so entropies and free energies of floppy molecules are rough. All the methods share these terms, and the spin–orbit shift.", "charges_and_bond_orders": "Intrinsic charges and spin populations come from the DFT code's own form of intrinsic atomic orbitals, and bond orders are Wiberg–Mayer indices in similar orbitals.", "spin_orbit_coupling": "Its shift is that of self-consistent two-component PBE0, in a triple-zeta basis with spin–orbit core potentials on heavy atoms. A light degenerate radical has its first-order lowering instead, and a free F, Cl or Br atom has its hydride's shift plus that lowering (an atom's from the DFT code's built-in PBE atom)."}, "check_against_measurements": "This reaction counts as unchecked, as the check had too few cases like it. On 30 measured transition metals' bond enthalpies (nearly all to F, Cl or methyl, and none of them to Zr or Hf), ωB97M-V is off by a mean of 18 kJ/mol (4.8%), and passes the marks that were set beforehand.", "check_of_the_search": "Of 139 random reactions that were searched again, with 2.5 times the effort and other random starts, 0 of 263 species and 2 of 32 saddles came out over 4 kJ/mol lower. The largest fall in a barrier was 41 kJ/mol (13%). The reaction enthalpies moved by a mean of 0.1 kJ/mol (0.04%). That leaves out 1 whose repeat hadn't ended.", "doubts": ["Some of these results are doubtful; see the notes after them."], "products_less_reactants": {"enthalpy_at_298_K_kJ_per_mol": {"ωB97M-V": 490.7, "PBE0-D3(BJ)": 429.0, "r²SCAN-D4": 415.0, "ωB97M(2)": 485.1}, "agreement": "The 4 values agree on its sign. They span 76 kJ/mol, or 15% of ωB97M-V's.", "its_parts_kJ_per_mol": {"ωB97M-V electronic energy": 508.4, "spin–orbit shift": -0.1, "PBE0-D3(BJ) zero-point energy": -20.1, "heating to 298 K": 2.5}, "PBE0-D3(BJ)_entropy_at_298_K_J_per_mol_K": 234, "ωB97M-V_Gibbs_energy_at_1_bar_kJ_per_mol": {"298 K": 421, "500 K": 373, "700 K": 327}, "D3(BJ)_dispersion's_part_of_PBE0's_value_kJ_per_mol": 61.4}, "the_broken_bond_in_PBE0-D3(BJ)": {"ligand": "nacnac", "binds": "by 2 of its 2 possible donor atoms", "distances_Å": {"Y–N": [2.364, 2.387]}, "sum_of_those_bonds'_orders": 0.84, "ligand's_intrinsic_charge_e": -0.44, "ligand's_Bader_charge_e": -0.75, "electronic_energy_to_part_the_unrelaxed_fragments_kJ_per_mol": 536, "their_relaxation_afterwards_kJ_per_mol": {"the rest": -47, "the ligand": -43}}, "ceilings_on_the_rate": {"method": "A rough ceiling, as no path was searched: the equilibrium constant, times the rate at which the two products would rejoin if every collision of hard spheres 5 Å across did so, and at most kT/h. A barrier to rejoining, a change of spin or the need to line up makes the real rate lower, perhaps by powers of ten. It's the forward rate alone, in the high-pressure limit, so a small molecule at a reactor's pressure can be far slower, and a surface far faster. The rates aren't checked against measurements, and an error of 10 kJ/mol changes one 8-fold at 300 °C. The methods share their entropies, whose error can be tenfold too, and isn't in the spread.", "200 °C": {"log10_of_the_rate_per_s": {"ωB97M-V": -32.3, "PBE0-D3(BJ)": -25.5, "r²SCAN-D4": -24.0, "ωB97M(2)": -31.7}, "spread_across_methods_in_powers_of_ten": 8.4, "in_ωB97M-V": {"set_by": "the products' parting", "ΔH_kJ_per_mol": 490, "log10_of_the_prefactor_of_exp(−ΔH/RT)_per_s": 21.7}}, "300 °C": {"log10_of_the_rate_per_s": {"ωB97M-V": -22.9, "PBE0-D3(BJ)": -17.3, "r²SCAN-D4": -16.0, "ωB97M(2)": -22.4}, "spread_across_methods_in_powers_of_ten": 6.9, "in_ωB97M-V": {"set_by": "the products' parting", "ΔH_kJ_per_mol": 489, "log10_of_the_prefactor_of_exp(−ΔH/RT)_per_s": 21.6}}, "400 °C": {"log10_of_the_rate_per_s": {"ωB97M-V": -16.3, "PBE0-D3(BJ)": -11.5, "r²SCAN-D4": -10.4, "ωB97M(2)": -15.9}, "spread_across_methods_in_powers_of_ten": 5.9, "in_ωB97M-V": {"set_by": "the products' parting", "ΔH_kJ_per_mol": 488, "log10_of_the_prefactor_of_exp(−ΔH/RT)_per_s": 21.6}}}, "species": [{"species": "Y(nacnac)3", "name": "tris(N,N'-dimethyl-2,4-pentanediiminato)yttrium", "formula": "C21H39N6Y", "spin": "singlet", "starts_relaxed": {"by the learned potential": 36, "by DFT, until clearly higher": 2}, "in_PBE0-D3(BJ)": {"bonds_to_the_centre": [{"ligand": "nacnac", "count": 1, "binds": "by 2 of its 2 possible donor atoms", "distances_Å": {"Y–N": [2.334, 2.37]}, "sum_of_those_bonds'_orders": 0.86, "ligand's_intrinsic_charge_e": -0.42}, {"ligand": "nacnac", "count": 1, "binds": "by 2 of its 2 possible donor atoms", "distances_Å": {"Y–N": [2.332, 2.384]}, "sum_of_those_bonds'_orders": 0.86, "ligand's_intrinsic_charge_e": -0.42}, {"ligand": "nacnac", "count": 1, "binds": "by 2 of its 2 possible donor atoms", "distances_Å": {"Y–N": [2.364, 2.387]}, "sum_of_those_bonds'_orders": 0.84, "ligand's_intrinsic_charge_e": -0.44}], "angles_degrees": {"N–Y–N": [77, 78, 84, 85, 89, 91, 92, 101, 107, 112, 155, 166, 175]}, "centre's_charge_e": {"intrinsic": 1.28, "Bader": 2.22}, "dipole_moment_D": 0.24, "highest_filled_level_eV": -4.97, "orbital_gap_eV": 4.36, "zero_point_energy_kJ_per_mol": 1521.7, "entropy_at_298_K_J_per_mol_K": 879, "strongest_harmonic_infrared_bands_[cm⁻¹,km/mol]": [[1425, 413], [1541, 609], [1547, 380], [1580, 655], [1619, 767]], "atoms_Å": "Y 0.000 0.000 0.000; C -4.164 1.075 -1.784; C -3.121 0.505 -0.863; N -1.916 1.042 -0.830; C -1.666 2.255 -1.576; C -3.511 -0.583 -0.071; C -2.875 -1.122 1.066; C -3.672 -2.131 1.847; N -1.677 -0.776 1.484; C -1.233 -1.260 2.772; H -4.393 2.109 -1.512; H -3.807 1.094 -2.818; H -5.086 0.500 -1.742; H -0.627 2.563 -1.425; H -2.294 3.092 -1.249; H -1.816 2.136 -2.657; H -4.501 -0.970 -0.270; H -3.093 -3.048 1.982; H -4.603 -2.376 1.341; H -3.913 -1.754 2.844; H -0.281 -0.791 3.026; H -1.936 -1.021 3.578; H -1.070 -2.344 2.779; C -1.618 -3.862 -2.000; C -0.723 -2.967 -1.185; N -0.536 -1.718 -1.564; C -1.097 -1.311 -2.834; C -0.121 -3.567 -0.064; C 0.882 -3.064 0.777; C 1.565 -4.058 1.676; N 1.247 -1.798 0.807; C 2.377 -1.412 1.624; H -2.609 -3.413 -2.103; H -1.724 -4.840 -1.537; H -1.223 -4.001 -3.009; H -0.806 -0.282 -3.052; H -2.193 -1.336 -2.838; H -0.745 -1.928 -3.669; H -0.371 -4.608 0.088; H 1.502 -3.749 2.722; H 1.127 -5.048 1.575; H 2.629 -4.127 1.433; H 2.229 -1.631 2.689; H 2.545 -0.335 1.536; H 3.307 -1.904 1.315; C 4.206 1.839 -1.162; C 2.892 1.662 -0.449; N 1.963 0.887 -0.975; C 2.244 0.268 -2.255; C 2.752 2.362 0.757; C 1.620 2.512 1.574; C 1.756 3.509 2.694; N 0.481 1.868 1.406; C -0.633 2.254 2.255; H 4.717 0.880 -1.279; H 4.053 2.239 -2.167; H 4.861 2.514 -0.618; H 1.446 -0.433 -2.506; H 3.172 -0.315 -2.253; H 2.313 0.999 -3.070; H 3.614 2.942 1.054; H 1.066 4.345 2.554; H 1.507 3.056 3.657; H 2.767 3.907 2.747; H -0.447 2.051 3.317; H -0.875 3.319 2.163; H -1.517 1.688 1.964"}}, {"species": "Y(nacnac)2", "name": "bis(N,N'-dimethyl-2,4-pentanediiminato)yttrium", "formula": "C14H26N4Y", "spin": "doublet", "⟨S²⟩_in_ωB97M-V": 0.765, "starts_relaxed": {"by the learned potential": 32, "by DFT, until clearly higher": 2}, "in_PBE0-D3(BJ)": {"bonds_to_the_centre": [{"ligand": "nacnac", "count": 2, "binds": "by 2 of its 2 possible donor atoms", "distances_Å": {"Y–N": [2.244, 2.244]}, "sum_of_those_bonds'_orders": 1.18, "ligand's_intrinsic_charge_e": -0.59}], "angles_degrees": {"N–Y–N": [85, 123]}, "centre's_charge_e": {"intrinsic": 1.19, "Bader": 2.01}, "centre's_intrinsic_spin_population": 0.4, "dipole_moment_D": 0.0, "highest_filled_level_eV": -2.58, "orbital_gap_eV": 1.73, "zero_point_energy_kJ_per_mol": 1005.2, "entropy_at_298_K_J_per_mol_K": 677, "strongest_harmonic_infrared_bands_[cm⁻¹,km/mol]": [[808, 595], [1293, 937], [1377, 883], [1421, 560], [3041, 434]], "atoms_Å": "Y 0.000 0.000 0.000; C -3.171 -0.423 -3.340; C -2.456 0.071 -2.114; N -1.297 -0.505 -1.760; C -0.774 -1.583 -2.570; C -3.062 1.122 -1.410; C -2.677 1.811 -0.251; C -3.593 2.904 0.223; N -1.558 1.553 0.444; C -1.270 2.335 1.626; H -4.091 0.133 -3.505; H -2.549 -0.322 -4.234; H -3.427 -1.483 -3.254; H -1.440 -2.453 -2.614; H -0.556 -1.282 -3.602; H 0.173 -1.937 -2.142; H -3.994 1.464 -1.840; H -4.455 3.001 -0.433; H -3.958 2.709 1.236; H -3.081 3.870 0.255; H -0.325 1.995 2.069; H -1.149 3.404 1.418; H -2.034 2.235 2.407; C 2.160 -2.857 2.926; C 1.927 -1.787 1.897; N 0.672 -1.525 1.504; C -0.417 -2.281 2.082; C 3.062 -1.122 1.410; C 3.206 -0.094 0.467; C 4.606 0.378 0.189; N 2.184 0.478 -0.188; C 2.463 1.531 -1.140; H 1.638 -2.633 3.861; H 3.220 -2.960 3.148; H 1.789 -3.828 2.585; H -1.368 -1.942 1.652; H -0.503 -2.154 3.168; H -0.351 -3.357 1.880; H 3.994 -1.463 1.839; H 4.870 0.249 -0.864; H 4.720 1.443 0.413; H 5.328 -0.171 0.789; H 1.522 1.885 -1.581; H 3.094 1.203 -1.975; H 2.943 2.407 -0.688"}}, {"species": "nacnac", "name": "the neutral radical of the N,N'-dimethyl-2,4-pentanediiminato ligand", "formula": "C7H13N2", "smiles": "C[N]C(C)=CC(C)=NC", "spin": "doublet", "⟨S²⟩_in_ωB97M-V": 0.799}], "notes_on_the_results": {"doubts": ["Without the double hybrid the functionals' values of the reaction energy still span 76 kJ/mol, and no CCSD(T) decides between them."]}, "run_times": ["search over shapes, conformers and spins, with the learned potential OrbMol-v2, 3 runs (22 to 67 atoms): 84 to 1,276 s each on 4 vCPUs (AMD EPYC).", "PBE0-D3(BJ) relaxations and vibrations, in the DFT code (67 atoms): 102 s on one H200.", "single points in four functionals, with PBE0's charges and bond orders, in the DFT code (67 atoms): 54 s on one H200.", "PBE0-D3(BJ) relaxations and vibrations, in the DFT code (45 atoms): 1,560 s on 32 vCPUs (Intel Xeon).", "single points in four functionals, with PBE0's charges and bond orders, in the DFT code (45 atoms): 477 s on 32 vCPUs (AMD EPYC).", "PBE0-D3(BJ) relaxations and vibrations, in the DFT code (22 atoms): 94 s on 8 vCPUs (AMD EPYC).", "single points in four functionals, with PBE0's charges and bond orders, in the DFT code (22 atoms): 58 s on 8 vCPUs (AMD EPYC).", "PBE0 single points without and with spin–orbit coupling, in the DFT code (67 atoms): 45 s on 32 vCPUs (AMD EPYC).", "PBE0 single points without and with spin–orbit coupling, in the DFT code (45 atoms): 431 s on 16 vCPUs (AMD EPYC).", "PBE0 single points without and with spin–orbit coupling, in the DFT code (22 atoms): 46 s on 8 vCPUs (AMD EPYC).", "PBE0-D3(BJ) single points of the two unrelaxed fragments, in the DFT code (45 atoms): 55 s on 32 vCPUs (Intel Xeon)."]}